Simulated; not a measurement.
{"formula": "LiAsSe2", "space_group": "Cc", "property": "Raman spectrum", "method": {"name": "harmonic modes at Γ, from force constants, Born charges and Raman tensors by perturbation theory in r²SCAN, with Placzek's formula for a powder's areas at 532 nm and 300 K, off resonance", "program": "The DFT code, with our own scripts for the modes, their symmetries and their areas", "known_error": "In our tests on 40 insulators, half of 110 measured Raman lines were met within 1.4%, and nine in ten within 7%; the line of largest area was the one that is measured strongest in 8 of 10 crystals (whose spectra we took from memory), and no efficiency was set against a measured one."}, "notes": ["Strongest means of largest area. Widths aren't calculated, and a narrow line may stand taller.", "Only a few kinds of bond are examined in naming a mode's motion, so it may also stretch others.", "Stability away from Γ wasn't calculated."], "caution": "Some of these results are doubtful; see the notes after them.", "values": {"lines_allowed_by_symmetry": 21, "strongest_line_cm-1": 175, "strongest_line_percent_of_area": 18, "strongest_line_efficiency_1e-9_per_cm_per_sr": 44000, "total_efficiency_1e-9_per_cm_per_sr": 250000, "lines": [{"frequency_cm-1": 63, "symmetry": "A″", "area_percent_of_strongest": "<1", "kinetic_energy_and_motion": "Se 78%, As 20%"}, {"frequency_cm-1": 75, "symmetry": "A′", "area_percent_of_strongest": 49, "kinetic_energy_and_motion": "Se 69%, As 30%"}, {"frequency_cm-1": 78, "symmetry": "A′", "area_percent_of_strongest": 8, "kinetic_energy_and_motion": "Se 81%, As 15%"}, {"frequency_cm-1": 82, "symmetry": "A″", "area_percent_of_strongest": 1, "kinetic_energy_and_motion": "Se 85%"}, {"frequency_cm-1": 96, "symmetry": "A″", "area_percent_of_strongest": 2, "kinetic_energy_and_motion": "Se 62%, As 34%"}, {"frequency_cm-1": 98, "symmetry": "A′", "area_percent_of_strongest": 51, "kinetic_energy_and_motion": "Se 90%"}, {"frequency_cm-1": 108, "symmetry": "A″", "area_percent_of_strongest": "<1", "kinetic_energy_and_motion": "Se 83%"}, {"frequency_cm-1": 135, "symmetry": "A″", "area_percent_of_strongest": 2, "kinetic_energy_and_motion": "Se 66%, As 28%"}, {"frequency_cm-1": 136, "symmetry": "A′", "area_percent_of_strongest": 20, "kinetic_energy_and_motion": "Se 73%, As 16%"}, {"frequency_cm-1": 171, "symmetry": "A′", "area_percent_of_strongest": 95, "kinetic_energy_and_motion": "Li 62%, Se 20%, As 17%"}, {"frequency_cm-1": 175, "symmetry": "A′", "area_percent_of_strongest": 100, "kinetic_energy_and_motion": "As 41%, Se 31%, Li 27%; stretches As–Se"}, {"frequency_cm-1": 180, "symmetry": "A″", "area_percent_of_strongest": 31, "kinetic_energy_and_motion": "Li 86%"}, {"frequency_cm-1": 185, "symmetry": "A″", "area_percent_of_strongest": 7, "kinetic_energy_and_motion": "Li 90%"}, {"frequency_cm-1": 191, "symmetry": "A′", "area_percent_of_strongest": 13, "kinetic_energy_and_motion": "Li 93%"}, {"frequency_cm-1": 196, "symmetry": "A′", "area_percent_of_strongest": 96, "kinetic_energy_and_motion": "As 49%, Se 43%; stretches As–Se"}, {"frequency_cm-1": 197, "symmetry": "A″", "area_percent_of_strongest": 33, "kinetic_energy_and_motion": "Se 38%, Li 33%, As 28%; stretches As–Se"}, {"frequency_cm-1": 203, "symmetry": "A′", "area_percent_of_strongest": 19, "kinetic_energy_and_motion": "Li 84%"}, {"frequency_cm-1": 203, "symmetry": "A″", "area_percent_of_strongest": 10, "kinetic_energy_and_motion": "As 60%, Se 39%; stretches As–Se"}, {"frequency_cm-1": 233, "symmetry": "A″", "area_percent_of_strongest": 3, "kinetic_energy_and_motion": "Li 67%, As 19%"}, {"frequency_cm-1": 272, "symmetry": "A″", "area_percent_of_strongest": "<1", "kinetic_energy_and_motion": "As 51%, Se 49%; stretches As–Se"}, {"frequency_cm-1": 282, "symmetry": "A′", "area_percent_of_strongest": 15, "kinetic_energy_and_motion": "As 54%, Se 46%; stretches As–Se"}], "optical_modes_by_where_symmetry_allows_them": {"Raman and infrared": "10A′ + 11A″"}, "mean_electronic_permittivity": 9.4}, "structure": {"cell": {"a": 12.48, "b": 5.612, "c": 5.637, "beta": 112.72}, "sites": [["Li", "4a", 0, 0.2323, 0], ["As", "4a", 0.2155, 0.283, 0.6711], ["Se", "4a", 0.0136, 0.2634, 0.5193], ["Se", "4a", 0.2574, 0.2869, 0.2768]], "relaxed_in": "r²SCAN", "starting_structure": "a measured one from the Crystallography Open Database"}, "ground_state": {"method": "r²SCAN", "program": "dft", "energy_above_hull_meV_per_atom": 0, "magnetic_order": "none"}, "notes_on_the_results": {"notes": ["The line at 196 cm⁻¹ is 96% as strong as the strongest, so a small error could make them change places.", "In the vibration at 175 cm⁻¹, with the largest move of an atom taken as 0.1 Å, the first-order changes of length include −0.02 to +0.06 Å for As–Se (2.33 to 2.49 Å long, and changing most at 2.49) and −0.11 to +0.11 Å for Li–Se (2.79 to 3.00 Å long, and changing most at 2.87).", "For the three strongest lines, the sites with at least 15% of the kinetic energy are: As (41%), Li (27%) and Se2 (26%) in the A′ line at 175 cm⁻¹; As (49%) and Se2 (43%) in the A′ line at 196 cm⁻¹; Li (62%) and As (17%) in the A′ line at 171 cm⁻¹. An element's sites are numbered in the structure's order.", "With a least direct gap of only 1.04 eV in r²SCAN, the Raman strengths are rough, and in our test a gap of 1.2 eV gave ZnO the wrong strongest line. They grow fast as a gap narrows, so any error in the gap shows in them, and a laser of 2.33 eV that is near the real gap, or above it, gives other strengths, by resonance.", "Polar modes are given at their transverse frequencies, with only the Raman area that is scattered within about 15 cm⁻¹ of those. Their longitudinal and oblique waves scatter at other frequencies, up to 300 cm⁻¹, and are left out of the lines, the total and the shares.", "The remaining notes are on the crystal's structure and ground state.", "Learned potentials relaxed some other structures of this formula and put them higher, and DFT didn't calculate them, so one may still be lower.", "At its size, the gap in r²SCAN is typically 20 to 40% too narrow, by our tests, and can be under half the real one."]}, "run_times": {"this_property": ["r²SCAN DFPT Γ-point phonons, permittivity and Born charges with their ground state (8 atoms, 128 k-points, 432-point k-mesh for the density and further k-points of its own for the field's response): 2.6 min on 16 vCPUs (AMD EPYC).", "r²SCAN DFPT Raman tensors and χ⁽²⁾ with their ground state (8 atoms, 4×4×4 k-mesh, 10×10×10 k-mesh for the density and further k-points of its own for the field's response): 38 min on 16 vCPUs (Intel Xeon).", "Together these used 11 vCPU-hours."]}}